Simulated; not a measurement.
{"formula": "Y5Rh6Zn", "space_group": "Immm", "property": "optical response and colour of a metal", "method": {"name": "r²SCAN", "program": "dft", "known_error": "In our tests on 21 metals, its reflectance near 633 nm missed the measured one by 4 percentage points in the median, but by 19 to 28 in copper, TiN and AuAl₂, and in an earlier test by 38 in VN."}, "notes": ["The spectrum is that of independent particles, without local fields or spin–orbit coupling. The free electrons' damping isn't calculated, but taken as 0.1 eV. The transitions between bands are smeared by 0.1 eV, and their lifetimes, which would smooth peaks and dips, are left out.", "A reflectance is a flat surface's at normal incidence, and the colour is that of its mirror reflection in daylight. They and ε are means over polarisations. The film is free-standing and has that mean ε, and the sunlight is AM1.5G. The sphere is far smaller than the wavelength, and a value for a range is a mean over photon energy. The dip is the lowest clear local minimum from 390 to 750 nm, and its place is only rough.", "The lowest plasmon is taken as the first energy at which ε₁ rises through zero with an ε₂ under 2, or under 5 if that zero is sharp. The strongest peak of energy loss can lie far higher. Over 8 eV ε₁ often grazes zero, so the plasmon can be many eV wide, and another zero could have counted. Its energy hasn't been tested against measurement."], "values": {"unscreened_plasma_energy_of_free_electrons_eV": 3.67, "least_unscreened_plasma_energy_over_polarisations_eV": 3.29, "polarisation_of_plasmon_and_onset": "along a", "lowest_plasmon_eV": 11.81, "interband_onset_eV": null, "reflectance_percent": {"450 nm": 35, "550 nm": 46, "633 nm": 54, "650 nm": 55}, "permittivity_at_633_nm": {"ε1": -4.3, "ε2": 12}, "dip_in_reflectance": {"wavelength_nm": 440, "reflectance_percent": 35}, "interband_ε2": {"0.5 eV": 97, "0.75 eV": 60, "1 eV": 39, "1.25 eV": 27, "1.5 eV": 18, "2 eV": 12, "3 eV": 10, "5 eV": 11}, "plasmonic_quality_−ε1/ε2_at_633_nm": 0.35, "colour_CIELAB": {"L*": 74, "a*": 4, "b*": 13, "C*": 13}, "sunlight_absorbed_by_an_opaque_piece_percent": 41, "daylight_through_a_10_nm_film_percent": 39, "width_of_hyperbolic_range_eV": 0.0, "absorption_of_a_small_sphere_in_water_um2_per_um3": {"400 to 700 nm": 21, "700 to 1350 nm": 5.8}, "mean_interband_ε2_from_800_to_2500_nm": 44}, "structure": {"cell": {"a": 4.71, "b": 6.784, "c": 14.092}, "sites": [["Y", "2a", 0, 0, 0], ["Y", "4i", 0, 0, 0.3488], ["Y", "4j", 0.5, 0, 0.1725], ["Rh", "4h", 0, 0.2576, 0.5], ["Rh", "8l", 0, 0.2525, 0.1632], ["Zn", "2d", 0.5, 0, 0.5]], "relaxed_in": "r²SCAN", "starting_structure": "a calculated one from the Alexandria database"}, "ground_state": {"method": "r²SCAN", "program": "dft", "energy_above_hull_meV_per_atom": 32, "magnetic_order": "none"}, "notes_on_the_results": {"notes": ["The free electrons' plasma energy is 3.67 eV (4.0 along a, 3.3 along b and 3.6 along c). The plasmon is given for light polarised along a, where the crystal conducts best. That polarisation's ε₁ first rises through zero at 2.34 eV, but with an ε₂ of 9.3 that is too damped to count as a plasmon. The lowest zero that is sharp, or has little loss, is the plasmon at 11.81 eV.", "Up to 8 eV, the mean ε₂ of the transitions between bands has a local peak of 12 at 3.6 eV. For light polarised along a, the ε₂ of the transitions between bands is already over 1 at 0.3 eV, the lowest energy that is looked at, so no onset is given. A clear window, in which it stays under 1 just above the plasmon, is looked for only where the plasmon lies under 5 eV.", "At 633 nm, depending on the polarisation, it reflects 49% along a, 57% along b and 56% along c, a contrast of 8 points.", "Between 0.5 and 5 eV, a small sphere of it in water absorbs with its most prominent peak at 2.45 eV, where its cross-section for each volume is 25 μm² per μm³ and ε is −0.61 + 9.1i for the polarisation that absorbs most. By 5 eV that cross-section has risen further, to 44. The sphere's plasmon needs ε₁ near −3.5 and a small ε₂.", "From 2.34 eV to 2.51 eV, ε₁ is negative for one polarisation and positive for another, and that is the widest of several such stretches. But to count as hyperbolic it has to be larger in size than ε₂ in both, and no such range is 0.05 eV wide. Within that stretch it comes nearest at 2.42 eV, where ε is 0.78 + 8.9i along a, −0.89 + 9.3i along b and −0.21 + 9.1i along c."]}, "run_times": {"this_property": ["r²SCAN single point with independent-particle optics (12 atoms, 243 k-points, 208 bands, k·p interpolation between the k-points): 4.6 min on 4 vCPUs (Intel Xeon)."]}}